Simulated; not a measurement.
{"formula": "LaY2Sb3", "space_group": "Immm", "property": "orbital make-up of the electronic states", "method": {"name": "r²SCAN+rVV10, with Löwdin's projections of the states", "program": "our DFT code", "known_error": "In our tests on 61 crystals, our DFT code and VASP agreed within 0.05 eV on a centre and 1 point on a share nine times in ten, but another choice of orbitals often changes a share by 10 to 60% of itself, and typically moves a centre by 0.1 eV, or by 0.3 for an early metal's d and 0.7 for a metal's p."}, "notes": ["Our DFT code projects the states on free atoms' orbitals, made orthogonal by Löwdin's method, and our own script averages over energy, so counts and shares are approximate.", "A shell's centre is the mean energy of the middle 80% of its filled states, over all its element's atoms, and its marks are the means around their 10% and 90% points. Its count includes its share of the bonds, so a formally empty shell has one too.", "Energies are from the Fermi level, and states are counted down to −12 eV, or −17 for La 5d, Y 4d, Sb 5s and Sb 5p. A shell may have gaps between its marks, so its centre is a mean and needn't be a level. Weight in a distant band can pull a mark far out, and the centre too.", "Densities of states are of both spins, and are converged to about 5%, except beside narrow peaks and in dips. Those at the Fermi level are averaged over about 0.1 eV, so beside a steep edge they take in its tail.", "The rest of the states lies in shells that aren't named, such as most elements' outer s, or in no orbital, as between the atoms. Most metals' empty p shells aren't projected on, so their neighbours' counts and shares take in part of that weight.", "The d shells of La and Y are wide enough to take in part of the neighbours' states, so their weight in the filled states and at the Fermi level can be too high.", "The f shell of La is empty in the free atom, so its count is mixed in from other states, and its weight in the filled states and at the Fermi level depends much on the projection.", "These states are calculated without spin–orbit coupling, which would split Sb 5p."], "caution": "The crystal's structure or ground state is in some doubt; see the notes after the results.", "structure": {"cell": {"a": 4.453, "b": 6.321, "c": 13.353}, "sites": [["La", "2a", 0, 0, 0], ["Y", "4i", 0, 0, 0.3351], ["Sb", "2d", 0.5, 0, 0.5], ["Sb", "4j", 0.5, 0, 0.1739]], "relaxed_in": "r²SCAN+rVV10", "starting_structure": "a calculated one from the Alexandria database"}, "values": {"filled_shells": {"La 5d": {"electrons_per_atom": 2.0, "centre_eV": null, "lower_mark_eV": null, "upper_mark_eV": -1.1}, "La 4f": {"electrons_per_atom": 0.2, "centre_eV": -1.38, "lower_mark_eV": -4.1, "upper_mark_eV": -0.5}, "Y 4d": {"electrons_per_atom": 1.9, "centre_eV": null, "lower_mark_eV": null, "upper_mark_eV": -1.0}, "Sb 5s": {"electrons_per_atom": 1.5, "centre_eV": -8.86, "lower_mark_eV": -9.3, "upper_mark_eV": -8.2}, "Sb 5p": {"electrons_per_atom": 3.9, "centre_eV": -2.03, "lower_mark_eV": -3.3, "upper_mark_eV": -1.0}}, "states_at_the_fermi_level_per_eV_per_atom": 0.1, "mean_states_per_eV_per_atom_in_ranges_from_the_fermi_level": {"−1.5 to 0 eV": 0.53, "−0.3 to 0 eV": 0.096, "0 to 0.3 eV": 0.11, "0 to 1.5 eV": 0.29}, "shares_at_the_fermi_level_percent": {"Sb 5p": 40, "Y 4d": 33, "La 5d": 19, "La 4f": 5, "the rest": 3}, "states_at_the_fermi_level_per_eV_per_atom_of_its_element": {"La 5d": 0.12, "La 4f": 0.028, "Y 4d": 0.11, "Sb 5s": 0.0, "Sb 5p": 0.084}}, "ground_state": {"method": "r²SCAN+rVV10", "program": "our DFT code", "energy_above_hull_meV_per_atom": 16, "magnetic_order": "none"}, "notes_on_the_results": {"notes": ["Part of La 5d lies far down, among the s bands, which pull its lower mark down to −7.7 eV, and can pull its centre too, which comes out at −2.48 eV, so neither is given as a value.", "Part of Y 4d lies far down, among the s bands, which pull its lower mark down to −7.3 eV, and can pull its centre too, which comes out at −2.29 eV, so neither is given as a value.", "Within 1.5 eV of the Fermi level the density of states, per eV and atom and averaged over about 0.1 eV, is highest (1.49) at the lower end of that range. Within 1.5 eV of the Fermi level it is lowest (0.095) at −0.15 eV.", "The remaining notes are on the crystal's structure and ground state.", "Another structure of this formula, one from OQMD in space group P-3m1, lies 9 meV per atom below the crystal."]}, "run_times": {"this_property": ["Our DFT code, r²SCAN+rVV10 single point with density of states (6 atoms, 9×9×9 k-mesh, 16×16×16 k-mesh for the density of states): 40 s on 16 vCPUs (AMD EPYC)."]}}